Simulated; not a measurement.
{"formula": "Cu3SbSe3", "space_group": "Pnma", "property": "relaxed structure and ground state", "method": {"name": "vdW-DF2", "program": "VASP 6.6.1", "in_general": "The crystal is relaxed with density functional theory in VASP, a plane-wave PAW code, using vdW-DF2, a nonlocal van der Waals functional, with spin. DFT starts from a learned potential's guess (PET-MAD or PET-OMat) where that lies near the starting structure, and from the starting structure too where the guess goes far. A few collinear magnetic orders are tried wherever a moment survives, and the relaxation keeps the starting symmetry unless such an order lowers it. All this is at 0 K, for perfectly ordered crystals, without zero-point energy, spin–orbit coupling or a Hubbard U. VASP gives the energies, forces and stresses, and our own optimiser moves the atoms and the cell, with the stress corrected for the finite cutoff."}, "structure": {"cell": {"a": 8.267, "b": 10.894, "c": 7.58}, "sites": [["Cu", "4c", 0.1602, 0.25, 0.0736], ["Cu", "8d", 0.095, 0.0412, 0.2757], ["Sb", "4c", 0.2397, 0.25, 0.5973], ["Se", "4c", -0.0052, 0.25, 0.3597], ["Se", "8d", 0.1559, 0.0726, 0.8337]], "relaxed_in": "vdW-DF2", "starting_structure": "a measured one from the Crystallography Open Database", "before_relaxation": {"space_group": "Pnma", "cell": {"a": 7.986, "b": 10.614, "c": 6.837}, "sites": [["Cu", "4c", 0.1912, 0.25, 0.0691], ["Cu", "8d", 0.0913, 0.0427, 0.2554], ["Sb", "4c", 0.2511, 0.25, 0.6115], ["Se", "4c", 0.006, 0.25, 0.3643], ["Se", "8d", 0.1611, 0.0658, 0.8447]]}}, "values": {"volume_Å3_per_atom": 24.38, "density_g_per_cm3": 5.34, "formation_energy_eV_per_atom": -0.163, "band_gap_eV": 0.63, "least_direct_gap_eV": 0.64, "magnetic_order": "none"}, "measured": ["Measured at an unlisted temperature: a = 7.986 Å, b = 10.614 Å and c = 6.837 Å (Pfitzner, Zeitschrift für anorganische und allgemeine Chemie 621, 685, 1995; COD 1536567). The relaxed volume is 17.8% larger. In the measured cell, the relaxed fractional coordinates put every atom within 0.25 Å of its measured place. One Sb atom's nearest Cu in the measured crystal lies at 3.16 Å, and in the relaxed one those two lie 3.67 Å apart. Either the calculation or the measurement may be at fault, since published coordinates are often much less sure than the cell."], "notes_on_the_results": {"notes": ["Relaxed Cu₃SbSe₃: space group Pnma, 28 atoms in the primitive cell, 24.38 Å³ per atom, 5.34 g/cm³", "Neighbours: Cu1 has 4 Se (1 at 2.56, 2 at 2.65 and 1 at 2.81 Å) and 2 Cu at 2.79 Å [CuSe₄ tetrahedron, angles 93 to 125°]. Cu2 has 4 Se (3 at 2.44 to 2.56 and 1 at 3.41 Å) and 1 Cu at 2.79 Å [CuSe₄, with angles of 81 to 134°]. Sb has 3 Se (1 at 2.71 and 2 at 2.72 Å) [SbSe₃ trigonal pyramid]. Se1 has 4 Cu (2 at 2.50, 1 at 2.56 and 1 at 2.81 Å) and 1 Sb at 2.71 Å. Se2 has 4 Cu (3 at 2.44 to 2.65 and 1 at 3.41 Å) and 1 Sb at 2.72 Å. The shortest Cu–Sb distance is 3.54 Å.", "DFT ends in this structure both from the starting structure and from a learned potential's guess.", "Formation energy: −0.163 eV per atom, from fcc Cu (space group Fm-3m), rhombohedral Sb (space group R-3m) and trigonal Se (space group P3_121).", "Magnetism: no moments survive from a start with parallel spins.", "Band gap (vdW-DF2): 0.63 eV, indirect, from Γ to a point near k = (0.12, 0, 0.07). At their nearest, the two edges' k-points lie 0.11 Å⁻¹ apart. The least direct gap is 0.64 eV, at Γ. Here k is in the reciprocal axes of the conventional cell."]}, "run_times": {"this_calculation": ["The learned potential PET-MAD, first guess at the structure, which DFT may not use (28 atoms): 16 s on 4 vCPUs (AMD EPYC).", "VASP, vdW-DF2 single point, 5 runs (28 atoms): from 2.1 min (8 k-points, spin-polarised, light settings) to 10 min (36 k-points) on 32 vCPUs, summing to 24 min.", "The learned potential PET-OMat, finite-difference Hessian to precondition DFT's relaxation, 4 runs (28 atoms): 10 to 13 s each on 4 vCPUs (Intel Xeon), summing to 46 s.", "VASP, vdW-DF2 relaxation, 4 runs (28 atoms): from 4.4 min (8 k-points, 3 steps) to 23 min (24 k-points, 9 steps) on 32 vCPUs (Intel Xeon), summing to 57 min.", "VASP, vdW-DF2 single point with band energies (28 atoms, 36 k-points, bands at 99 k-points): 57 min on 32 vCPUs (Intel Xeon).", "Together these used 74 vCPU-hours."]}}